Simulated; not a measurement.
{"formula": "ThPuBr6", "space_group": "R-3", "property": "band gap", "method": {"name": "HSE06, without phonons or spin–orbit coupling", "program": "dft", "known_error": "We have no test on such magnets, and in our tests on four magnetic dioxides of actinides HSE06 missed the measured gap by 0.3 eV on average."}, "notes": ["Spin–orbit coupling, which is left out, splits the 5f bands of plutonium, and may change this gap markedly.", "HSE06 with spin–orbit coupling isn't set up here for magnets.", "Coordinates of k are in the reciprocal axes of the conventional cell.", "The remaining notes are on the crystal's structure and ground state.", "A partly filled 5f shell has several states in r²SCAN, and a calculation can end in one that is up to 0.1 eV per atom above the lowest, with another gap and another ranking of the magnetic orders.", "r²SCAN puts the filled 5f levels of plutonium too high and the empty ones too low, so the real gap may be much wider than r²SCAN's, as it was by 1.5 to 2 eV in our tests of three dioxides.", "The ground state's two gaps alone don't show whether spin–orbit coupling has inverted the bands.", "r²SCAN+rVV10 can choose the wrong magnetic order, or give one to a crystal that really has none."], "caution": "The crystal's structure or ground state is in some doubt; see the notes after the results.", "structure": {"cell": {"a": 7.057, "c": 19.738}, "sites": [["Th", "3a", 0, 0, 0], ["Pu", "3b", 0, 0, 0.5], ["Br", "18f", -0.0227, 0.3205, 0.0824]], "relaxed_in": "r²SCAN+rVV10", "starting_structure": "a calculated one from the Alexandria database"}, "values": {"band_gap_eV": 1.3, "gap_type": "direct", "valence_top_at": "zone-boundary point k = (0, 0.5, 1)", "conduction_bottom_at": "zone-boundary point k = (0, 0.5, 1)", "least_direct_gap_eV": 1.3, "band_gap_with_spin_orbit_eV": null}, "ground_state": {"method": "r²SCAN+rVV10", "program": "dft", "energy_above_hull_meV_per_atom": 73, "band_gap_eV": 0.41, "band_gap_with_spin_orbit_eV": 0.23, "magnetic_order": "ferromagnetic"}, "notes_on_the_results": {"notes": ["Both edges belong to the majority spin.", "The remaining notes are on the crystal's structure and ground state.", "The ground state's moments on plutonium are the spins alone, without the orbital moments that spin–orbit coupling brings. The real moments on plutonium, and their order, may be quite different, or they may vanish."]}, "run_times": {"this_property": ["HSE06 single point with band energies, with its SCF unconverged (8 atoms, 3×3×3 k-mesh, bands at 3 k-points, spin-polarised): 46 s on 16 vCPUs (Intel Xeon).", "HSE06 single point with band energies, 2 runs (8 atoms, 3×3×3 k-mesh, bands at 3 k-points, spin-polarised): 1.9 to 9.8 min each on 16 vCPUs (Intel Xeon).", "PBEsol+U single point, 6 runs (8 atoms, 2×2×2 k-mesh, spin-polarised): 7 s to 1.8 min each on 4 vCPUs (Intel Xeon), summing to 7.4 min.", "PBEsol+U search for the lowest filling of the orbitals (8 atoms, 2×2×2 k-mesh, spin-polarised, light settings): 14 s on 4 vCPUs (Intel Xeon).", "Together these used 3.8 vCPU-hours."]}}